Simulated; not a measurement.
{"formula": "KNa2RhF8", "space_group": "P2/m", "property": "band gap", "method": {"name": "HSE06, without phonons or spin–orbit coupling", "program": "dft", "known_error": "In our tests HSE06 left no gap in two magnets that are measured to have one of about 1 eV or more."}, "notes": ["The calculation keeps the crystal's symmetry, so it could miss a gap that needs orbitals or charges to order, or atoms to pair.", "Spin–orbit coupling, which is left out, can open a gap in a partly filled 4d or 5d shell.", "An atomic sphere holds only a third to three quarters of a 4d or 5d ion's spin.", "The remaining notes are on the crystal's structure and ground state.", "Without a U, r²SCAN can turn an insulating oxide or halide with moments into a metal.", "r²SCAN can give a metal moments that are too large, or that the real one lacks, and can choose the wrong order."], "caution": "Some of these results are doubtful; see the notes after them.", "values": {"band_gap_eV": 0.0, "sizes_of_the_largest_moments_within_atomic_spheres_μB": {"Rh": 0.68, "F": 0.45}}, "structure": {"cell": {"a": 4.837, "b": 7.531, "c": 4.84, "beta": 92.34}, "sites": [["K", "1a", 0, 0, 0], ["Na", "2l", 0.5, 0.2584, 0.5], ["Rh", "1b", 0, 0.5, 0], ["F", "2m", 0.4885, 0, 0.2607], ["F", "2n", 0.3223, 0.5, 0.2338], ["F", "4o", 0.1419, 0.3161, 0.7753]], "relaxed_in": "r²SCAN", "starting_structure": "a calculated one from the Alexandria database"}, "ground_state": {"method": "r²SCAN", "program": "dft", "energy_above_hull_meV_per_atom": 72, "band_gap_eV": 0.0, "magnetic_order": "ferromagnetic"}, "notes_on_the_results": {"notes": ["It isn't counted as a half-metal in HSE06: the minority spin has a gap of 1.87 eV, but the Fermi level lies at or beyond its lower edge.", "HSE06's run for the gap ends with other moments than the ground state's: the net moment per formula unit goes from 0.61 to 0.26 μB and some moments are opposed to the others.", "The remaining notes are on the crystal's structure and ground state.", "The ground state leaves out spin–orbit coupling, which is strong on Rh, and can change or remove the moments, and with them the order and any gap."]}, "run_times": {"this_property": ["HSE06 single point with band energies, 2 runs (12 atoms, 96 k-points, bands at 6 k-points, spin-polarised): 45 s to 3.6 min each on 16 vCPUs.", "PBEsol+U single point, 4 runs (12 atoms, 18 k-points, spin-polarised): 9 to 21 s each on 4 vCPUs (Intel Xeon), summing to 57 s.", "PBEsol+U search for the lowest filling of the orbitals (12 atoms, 18 k-points, spin-polarised, light settings): 61 s on 4 vCPUs (Intel Xeon).", "PBEsol+U single point (12 atoms, 18 k-points, spin-polarised): 16 s on 4 vCPUs (Intel Xeon).", "Together these used 79 vCPU-minutes."]}}